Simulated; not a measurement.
{"formula": "Sr2Pt6GaGe", "space_group": "C2/m", "property": "orbital make-up of the electronic states", "method": {"name": "r²SCAN, with Löwdin's projections of the states", "program": "our DFT code", "known_error": "In our tests on 61 crystals, our DFT code and VASP agreed within 0.05 eV on a centre and 1 point on a share nine times in ten, but another choice of orbitals often changes a share by 10 to 60% of itself, and typically moves a centre by 0.1 eV, or by 0.3 for an early metal's d and 0.7 for a metal's p."}, "notes": ["Our DFT code projects the states on free atoms' orbitals, made orthogonal by Löwdin's method, and our own script averages over energy, so counts and shares are approximate.", "A shell's centre is the mean energy of the middle 80% of its filled states, over all its element's atoms, and its marks are the means around their 10% and 90% points. Its count includes its share of the bonds, so a formally empty shell has one too.", "Energies are from the Fermi level, and states are counted down to −12 eV, or −17 for Ga 4s, Ga 4p, Ge 4s and Ge 4p. A shell may have gaps between its marks, so its centre is a mean and needn't be a level. Weight in a distant band can pull a mark far out, and the centre too.", "Densities of states are of both spins, and are converged to about 5%, except beside narrow peaks and in dips. Those at the Fermi level are averaged over about 0.1 eV, so beside a steep edge they take in its tail.", "The rest of the states lies in shells that aren't named, such as most elements' outer s, or in no orbital, as between the atoms. Most metals' empty p shells aren't projected on, so their neighbours' counts and shares take in part of that weight.", "The empty d shell of Sr is projected on for the shares, and not for the counts.", "The d shell of Sr is wide enough to take in part of the neighbours' states, so its weight at the Fermi level can be too high.", "These states are calculated without spin–orbit coupling, which would split Pt 5d."], "structure": {"cell": {"a": 12.215, "b": 5.551, "c": 8.312, "beta": 131.96}, "sites": [["Sr", "4i", 0.255, 0, 0.8037], ["Pt", "4i", 0.2487, 0, 0.3803], ["Pt", "8j", 0.0201, 0.2465, 0.2756], ["Ga", "2a", 0, 0, 0], ["Ge", "2d", 0, 0.5, 0.5]], "relaxed_in": "r²SCAN", "starting_structure": "a calculated one from the Alexandria database"}, "values": {"filled_shells": {"Pt 5d": {"electrons_per_atom": 9.2, "centre_eV": -2.99, "lower_mark_eV": -5.1, "upper_mark_eV": -1.2}, "Ga 4s": {"electrons_per_atom": 1.3, "centre_eV": -7.17, "lower_mark_eV": -8.6, "upper_mark_eV": -2.7}, "Ga 4p": {"electrons_per_atom": 2.4, "centre_eV": -3.37, "lower_mark_eV": -6.3, "upper_mark_eV": -0.8}, "Ge 4s": {"electrons_per_atom": 1.4, "centre_eV": -9.65, "lower_mark_eV": -10.7, "upper_mark_eV": -3.8}, "Ge 4p": {"electrons_per_atom": 2.9, "centre_eV": -4.04, "lower_mark_eV": -6.8, "upper_mark_eV": -0.9}}, "states_at_the_fermi_level_per_eV_per_atom": 0.29, "mean_states_per_eV_per_atom_in_ranges_from_the_fermi_level": {"−1.5 to 0 eV": 0.71, "−0.3 to 0 eV": 0.26, "0 to 0.3 eV": 0.28, "0 to 1.5 eV": 0.34}, "shares_at_the_fermi_level_percent": {"Pt 5d": 43, "Ge 4p": 10, "Ga 4p": 9, "Sr 4d": 8, "Ga 4s": 2, "Ge 4s": 1, "the rest": 27}, "states_at_the_fermi_level_per_eV_per_atom_of_its_element": {"Sr 4d": 0.12, "Pt 5d": 0.21, "Ga 4s": 0.05, "Ga 4p": 0.26, "Ge 4s": 0.043, "Ge 4p": 0.28}}, "ground_state": {"method": "r²SCAN", "program": "our DFT code", "energy_above_hull_meV_per_atom": 92, "magnetic_order": "none"}, "notes_on_the_results": {"notes": ["Within 1.5 eV of the Fermi level the density of states, per eV and atom and averaged over about 0.1 eV, is highest (1.51) at the lower end of that range. Within 1.5 eV of the Fermi level it is lowest (0.25) at −0.20 eV."]}, "run_times": {"this_property": ["Our DFT code, r²SCAN single point with density of states, 2 runs (10 atoms, 8×8×8 k-mesh, 14×14×14 k-mesh for the density of states): 74 s to 3.1 min each on 16 vCPUs.", "Of these, the runs added for the analysis of the shells (methods run: r²SCAN) used 20 vCPU-minutes.", "Of these, the runs added for the analysis of the Fermi level (methods run: r²SCAN) used 50 vCPU-minutes.", "A calculation may also rest on runs that weren't added for it."]}}